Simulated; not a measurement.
{"material": "amorphous Si₈₈P₁₂ oxide", "family": "silicate glasses and oxynitrides", "design": {"base": "Si", "second": "P", "second_percent": 12, "third": null, "third_percent": 0, "fourth": null, "fourth_percent": 0, "nitrogen": 0}, "nominal_atomic_percent": {"O": 67.32, "P": 3.92, "Si": 28.76}, "method": "One cell of this glass, which learned potentials quenched from the melt and DFT then relaxed. One cell's values scatter about the glass's. Springs kept the hot anions from pairing. So fast a quench leaves more disorder than a real glass has, and the composition may really crystallise or unmix. VASP then calculated the cells in r²SCAN+rVV10 at one k-point, without spin. A cell counts as relaxed if no force is over 0.15 eV/Å. A learned potential proposes how the ions follow a strain or a field, and directions in which it slides are pinned. That can leave one cell's modulus a fifth too high. The moduli are Voigt's averages, an upper bound. Neighbours are counted within 1.32 times the cation's usual distance to its three nearest anions, and their means are over the cations. The mean bond length averages each kind of bond's median. The formation energy is from the elements' crystals and molecules, whose runs had their own cutoff and k-meshes, with no correction. The electrons' responses are plain r²SCAN's. The spectrum is of independent electrons on a finer mesh, with the empty bands raised by HSE06's shift. Tauc's line is fitted where α is 30,000 to 200,000 per cm, and no gap is given where it ends well below the cells' lowest transitions. The index is at 633 nm, from ε∞ in a finite field, with that spectrum's dispersion.", "check_against_measurements": {"summary": "Against measurements on dense films and bulk glasses of oxides and oxynitrides, this method's mean error, and its root-mean-square error in a change, were: density 1% low and 5% (45 cases); Young's modulus 18% low and 21% (29 cases); index 1% high and 3% (34 cases); dielectric constant κ 3% low and 37% (76 cases); Tauc gap 13% low and 23% (31 cases, and 1 with no value). Over amorphous materials of all sorts, they were 1% high and 2% for 50 bond lengths, and 1% high and 13% for 53 coordination numbers. No formation energy or thermal conductivity was compared.", "properties": {"density": {"bar": "met", "least_change_taken_as_resolved": "12%"}, "Young's modulus": {"bar": "missed, with an error in a change of 21% (23% among films), against a bar of 11% and 64% for predicting no change", "least_change_taken_as_resolved": "26%"}, "refractive index": {"bar": "missed, with an error in a change of 4.1% among films, against a bar of 3.5% and 19% for predicting no change", "least_change_taken_as_resolved": "7%"}, "dielectric constant κ": {"bar": "missed, with an error in a change of 37% (45% among films), against a bar of 15% and 90% for predicting no change", "least_change_taken_as_resolved": "57%"}, "Tauc gap": {"bar": "missed, with an error in a change of 23%, against a bar of 9% and 39% for predicting no change", "least_change_taken_as_resolved": "26%"}, "mean bond length": {"bar": "missed, with an error in a change of 2.7% among films, against a bar of 2% and 22% for predicting no change", "least_change_taken_as_resolved": "4%"}, "mean coordination number": {"bar": "missed, with an error in a change of 13% (15% among films), against a bar of 10% and 69% for predicting no change", "least_change_taken_as_resolved": "17%"}}}, "atoms_in_the_cell": {"O": 68, "P": 4, "Si": 29}, "density_g_per_cm3": 2.438, "youngs_modulus_gpa": 79.23, "mean_coordination": 4.0, "mean_bond_length_angstrom": 1.613, "formation_energy_ev_per_atom": -2.884, "static_dielectric_constant": 4.168, "refractive_index": 1.505, "tauc_gap_ev": 8.041, "bulk_modulus_gpa": 48.411, "shear_modulus_gpa": 32.28, "electronic_dielectric_constant": 2.241, "hse06_gap_between_levels_at_gamma_ev": 6.576, "failures": [], "structure_from_the_learned_potential": {"cubic_cell_side_angstrom": 11.134, "positions_angstrom": {"O": [[10.049, 6.111, 1.482], [6.646, 1.701, 7.576], [7.648, 1.443, 5.371], [2.25, 8.717, 3.495], [5.143, 1.501, 5.584], [2.44, 2.858, 5.237], [4.645, 4.705, 5.181], [6.329, 3.105, 1.166], [10.534, 3.479, 1.154], [9.592, 1.983, 6.968], [6.431, 3.182, 3.728], [0.33, 4.396, 5.619], [3.455, 1.537, 3.397], [3.385, 10.692, 5.015], [7.377, 9.167, 3.74], [6.618, 8.389, 7.967], [6.119, 5.447, 0.096], [2.579, 8.479, 6.022], [8.396, 4.208, 2.37], [6.787, 3.752, 9.281], [10.713, 0.855, 2.138], [6.225, 9.26, 10.387], [9.81, 10.357, 8.868], [9.495, 5.926, 4.854], [9.324, 9.787, 6.427], [2.196, 3.251, 9.596], [9.272, 8.013, 8.232], [8.653, 4.633, 10.916], [0.419, 6.96, 6.128], [4.209, 10.874, 11.015], [0.684, 8.122, 1.677], [9.69, 8.159, 3.117], [4.925, 1.795, 9.491], [1.202, 2.49, 7.404], [6.911, 5.646, 4.425], [9.677, 10.639, 4.025], [4.489, 6.17, 7.506], [4.047, 3.823, 0.316], [9.002, 0.808, 10.827], [5.066, 5.024, 2.532], [6.421, 10.576, 6.303], [0.148, 10.696, 11.024], [4.834, 3.569, 7.55], [1.64, 4.52, 0.611], [0.902, 0.967, 4.276], [1.46, 1.776, 0.746], [8.137, 1.56, 2.196], [8.313, 3.81, 5.759], [7.58, 6.34, 9.313], [0.032, 1.531, 9.41], [4.792, 10.444, 8.52], [4.303, 8.014, 9.239], [1.394, 3.19, 2.894], [9.72, 2.169, 4.398], [2.572, 4.74, 6.888], [2.563, 0.732, 9.055], [3.103, 8.393, 1.065], [3.223, 5.674, 9.845], [5.572, 9.272, 1.776], [8.665, 10.151, 1.668], [2.047, 7.218, 8.197], [7.797, 6.278, 6.782], [0.355, 9.076, 7.599], [0.484, 6.3, 3.585], [1.752, 10.422, 1.86], [5.557, 11.085, 3.54], [4.768, 8.638, 4.253], [6.607, 0.277, 0.617]], "P": [[2.044, 8.862, 1.938], [8.903, 2.353, 5.746], [6.452, 0.891, 6.257], [9.926, 9.348, 7.671]], "Si": [[5.348, 4.388, 1.049], [4.09, 0.396, 9.52], [1.56, 3.617, 6.337], [3.275, 9.11, 4.717], [0.973, 3.242, 1.339], [2.02, 2.103, 3.907], [7.279, 5.028, 10.168], [8.148, 0.415, 1.022], [10.771, 7.151, 2.48], [0.761, 0.353, 1.141], [5.592, 10.169, 0.432], [8.848, 9.532, 3.168], [2.779, 4.348, 10.61], [4.184, 4.784, 6.73], [1.362, 7.949, 6.958], [7.357, 2.951, 2.401], [5.721, 4.645, 3.976], [4.393, 0.656, 4.383], [7.796, 7.289, 8.042], [5.845, 9.491, 3.355], [9.425, 4.647, 1.191], [10.499, 0.85, 3.75], [1.504, 1.97, 8.898], [10.286, 0.306, 9.972], [3.51, 6.756, 8.691], [5.511, 9.035, 8.955], [11.083, 5.87, 5.058], [8.117, 5.424, 5.466], [5.798, 2.736, 8.525]]}}, "structure_relaxed_by_dft": {"cubic_cell_side_angstrom": 11.133, "positions_angstrom": {"O": [[10.061, 6.101, 1.493], [6.651, 1.734, 7.568], [7.661, 1.45, 5.375], [2.255, 8.733, 3.495], [5.16, 1.511, 5.581], [2.45, 2.85, 5.236], [4.641, 4.707, 5.185], [6.328, 3.108, 1.167], [10.532, 3.47, 1.152], [9.604, 2.023, 6.956], [6.422, 3.176, 3.733], [0.328, 4.377, 5.6], [3.472, 1.536, 3.392], [3.397, 10.694, 5.021], [7.387, 9.146, 3.751], [6.606, 8.386, 7.951], [6.115, 5.455, 0.102], [2.566, 8.471, 6.02], [8.398, 4.2, 2.382], [6.776, 3.756, 9.294], [10.719, 0.858, 2.136], [6.235, 9.272, 10.377], [9.805, 10.349, 8.865], [9.497, 5.924, 4.837], [9.305, 9.813, 6.427], [2.178, 3.248, 9.59], [9.261, 8.02, 8.207], [8.648, 4.641, 10.923], [0.415, 6.938, 6.142], [4.204, 10.866, 11.019], [0.707, 8.111, 1.679], [9.718, 8.164, 3.124], [4.918, 1.788, 9.485], [1.201, 2.475, 7.394], [6.903, 5.648, 4.408], [9.682, 10.642, 4.031], [4.471, 6.186, 7.496], [4.047, 3.812, 0.299], [8.995, 0.8, 10.835], [5.046, 5.012, 2.532], [6.431, 10.596, 6.329], [0.142, 10.686, 11.019], [4.82, 3.581, 7.562], [1.64, 4.518, 0.61], [0.911, 0.962, 4.276], [1.467, 1.77, 0.74], [8.135, 1.557, 2.207], [8.306, 3.814, 5.729], [7.576, 6.344, 9.302], [0.019, 1.527, 9.41], [4.774, 10.438, 8.515], [4.308, 8.01, 9.259], [1.402, 3.18, 2.891], [9.725, 2.175, 4.393], [2.557, 4.738, 6.882], [2.55, 0.725, 9.061], [3.124, 8.4, 1.079], [3.22, 5.66, 9.828], [5.583, 9.263, 1.78], [8.667, 10.149, 1.68], [2.039, 7.237, 8.211], [7.796, 6.272, 6.77], [0.334, 9.081, 7.576], [0.506, 6.298, 3.59], [1.749, 10.412, 1.852], [5.574, 11.07, 3.55], [4.769, 8.629, 4.264], [6.598, 0.278, 0.627]], "P": [[2.056, 8.861, 1.941], [8.908, 2.369, 5.733], [6.463, 0.908, 6.263], [9.911, 9.356, 7.66]], "Si": [[5.338, 4.387, 1.044], [4.08, 0.389, 9.524], [1.556, 3.605, 6.33], [3.276, 9.109, 4.725], [0.973, 3.236, 1.335], [2.033, 2.095, 3.903], [7.275, 5.038, 10.172], [8.141, 0.412, 1.033], [10.788, 7.147, 2.482], [0.763, 0.348, 1.135], [5.59, 10.163, 0.437], [8.856, 9.525, 3.179], [2.774, 4.341, 10.601], [4.172, 4.791, 6.731], [1.35, 7.947, 6.961], [7.351, 2.948, 2.405], [5.708, 4.64, 3.973], [4.41, 0.657, 4.384], [7.785, 7.288, 8.025], [5.855, 9.471, 3.361], [9.424, 4.641, 1.199], [10.505, 0.851, 3.749], [1.492, 1.964, 8.894], [10.274, 0.299, 9.972], [3.504, 6.764, 8.696], [5.508, 9.036, 8.95], [11.086, 5.86, 5.054], [8.114, 5.43, 5.445], [5.787, 2.743, 8.532]]}}, "run_times": ["melt and quench on the learned potential PET-MAD-S 1.6 (with VASP's single points, to correct its pressure), 6 runs (101 atoms): 4,545 to 4,754 s each on 4 vCPUs (AMD EPYC).", "r²SCAN+rVV10 relaxation in VASP, 6 runs (101 atoms): 216 to 509 s each on 16 vCPUs (AMD EPYC, Intel Xeon).", "r²SCAN response to a field in VASP, 4 runs (101 atoms): 629 to 1,829 s each on 16 vCPUs (AMD EPYC, Intel Xeon).", "r²SCAN response to a field in VASP (again, by damped steps, as the Born charges had missed their sum rule), 2 runs (101 atoms): 1,678 to 2,145 s each on 16 vCPUs (AMD EPYC).", "r²SCAN+rVV10 force constants in VASP, 4 runs (101 atoms): 578 to 682 s each on 16 vCPUs (AMD EPYC).", "r²SCAN+rVV10 elastic constants in VASP, 6 runs (101 atoms): 649 to 1,135 s each on 16 vCPUs (AMD EPYC, Intel Xeon).", "HSE06 levels in VASP, 4 runs (101 atoms): 145 to 204 s each on 16 vCPUs (AMD EPYC).", "r²SCAN optical spectrum in VASP, 4 runs (101 atoms): 343 to 603 s each on 16 vCPUs (AMD EPYC, Intel Xeon)."]}